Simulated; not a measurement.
{"formula": "HgCl", "space_group": "I4/mmm", "property": "relaxed structure and ground state", "method": {"name": "optB88-vdW", "program": "VASP 6.6.1", "in_general": "The crystal is relaxed with density functional theory in VASP, a plane-wave PAW code, using optB88-vdW, a nonlocal van der Waals functional, with spin. DFT starts from a learned potential's guess (PET-MAD or PET-OMat) where that lies near the starting structure, and from the starting structure too where the guess goes far. A few collinear magnetic orders are tried wherever a moment survives, and the relaxation keeps the starting symmetry unless such an order lowers it. All this is at 0 K, for perfectly ordered crystals, without zero-point energy, spin–orbit coupling or a Hubbard U. VASP gives the energies, forces and stresses, and our own optimiser moves the atoms and the cell, with the stress corrected for the finite cutoff."}, "structure": {"cell": {"a": 4.501, "c": 11.071}, "sites": [["Hg", "4e", 0, 0, 0.1171], ["Cl", "4e", 0, 0, 0.3408]], "relaxed_in": "optB88-vdW", "starting_structure": "a measured one from the Crystallography Open Database", "before_relaxation": {"space_group": "I4/mmm", "cell": {"a": 4.479, "c": 10.905}, "sites": [["Hg", "4e", 0, 0, 0.119], ["Cl", "4e", 0, 0, 0.3356]]}}, "values": {"volume_Å3_per_atom": 28.03, "density_g_per_cm3": 6.99, "formation_energy_eV_per_atom": -0.672, "band_gap_eV": 2.2, "least_direct_gap_eV": 2.87, "magnetic_order": "none"}, "measured": ["Measured at an unlisted temperature: a = 4.479 Å and c = 10.905 Å (Calos et al., Zeitschrift für Kristallographie 187, 305, 1989; COD 9008395). The relaxed volume is 2.5% larger. In the measured cell, the relaxed fractional coordinates put every atom within 0.06 Å of its measured place."], "notes_on_the_results": {"notes": ["Relaxed HgCl: space group I4/mmm, 4 atoms in the primitive cell, 28.03 Å³ per atom, 6.99 g/cm³", "Neighbours: Hg has 5 Cl (1 at 2.48 and 4 at 3.22 Å) and 1 Hg at 2.59 Å. Cl has 5 Hg (1 at 2.48 and 4 at 3.22 Å).", "The strongest bonds, judged by their lengths, form separate Hg₂Cl₂ groups, and the shortest contact between those is Hg–Cl at 3.22 Å.", "Formation energy: −0.672 eV per atom, from β-Hg (space group I4/mmm; optB88-vdW puts this form 26 meV per atom lower than α-Hg) and Cl₂ molecules.", "Magnetism: no moments survive from a start with parallel spins.", "Band gap (optB88-vdW): 2.20 eV, indirect, from the zone-boundary point k = (0.5, 0, 0.5) to a point near k = (0, 0, 0.7). The least direct gap is 2.87 eV, at a point near k = (0.02, 0.02, 0.78). Here k is in the reciprocal axes of the conventional cell."]}, "run_times": {"this_calculation": ["VASP, optB88-vdW single point (4 atoms, 36 k-points, spin-polarised, light settings): 15 s on 16 vCPUs (AMD EPYC).", "The learned potential PET-OMat, finite-difference Hessian to precondition DFT's relaxation, 2 runs (4 atoms): 10 to 12 s each on 4 vCPUs (AMD EPYC).", "VASP, optB88-vdW relaxation, 2 runs (4 atoms): 68 s (36 k-points, 4 steps) and 97 s (200 k-points, 3 steps) on 16 vCPUs (Intel Xeon).", "VASP, optB88-vdW single point with band energies (4 atoms, 75 k-points, bands at 111 k-points): 47 s on 16 vCPUs (AMD EPYC).", "Together these used 62 vCPU-minutes."]}}